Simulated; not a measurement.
{"material": "amorphous Sn₀.₆Hf₀.₄O₂ on 4H-SiC", "family": "amorphous insulators on GaN and silicon carbide", "design": {"channel": "4H-SiC", "host": "Sn", "guest": "Hf", "share": 0.4, "nitrogen": 0}, "what": "one periodic stack of amorphous Sn₀.₆Hf₀.₄O₂ and 4H-SiC(0001), with two interfaces", "formula": "Hf13Sn20C120H24O78Si120", "method": "Quenched from the melt with the learned potential PET-MAD, and partly relaxed in r²SCAN with the channel's inner planes held. The barriers use this stack's line-up, HSE06 edges for the channel, and dielectric-dependent PBE0 edges for the vibrating glass. The channel is two mirrored halves, whose backs are capped with hydrogen and face each other across a gap.", "check_against_measurements": {"summary": "Barriers for holes were compared with 18 photoemission values from three groups, mostly of simple oxides on GaN. A change of insulator within one group's values was 0.63 eV off, against 1.03 eV for predicting no change, but among the metal oxides alone it was hardly better than predicting no change. Barriers for electrons failed the same check (1.6 eV off, no better than no change), and oxynitrides, the interface's own dipole and the other properties are unchecked.", "properties": {"barrier for holes": {"bar": "missed, with an error in a change of 0.63 eV, where 0.5 was allowed and predicting no change gives 1.03", "least_change_taken_as_resolved": "0.65 eV"}}, "failed": {"barrier for electrons": "an error in a change of 1.63 eV, against a bar of 0.50 and 1.60 for predicting no change"}}, "known_limit": "Against 12 measured cases on GaN and SiC, ten of this method's conduction edges were within about 0.8 eV, as often high as low. MgO's was about 3 eV too low, and that of an oxide of Al and Ti 1.5 eV too high. So a change in the barrier for electrons between insulators was no better than predicting none.", "caveats": ["By our own rule, a cell is partly crystallised if its cations' strongest Bragg peak is over half a perfect crystal's. Glassy ones have 0.15 to 0.4 of it, and some lie between.", "The hybrid's gaps of these glasses can miss those of real films by about 2 eV either way. Silica's is 9.9 eV against a measured 8.9 (Afanas'ev and Stesmans, 2000), and MgO's barriers on GaN are 2.3 eV for holes and 0.1 for electrons, against a measured 1.2 and 2.8 (Supardan and colleagues, 2019)."], "quench_ps": 13.8, "partly_crystallised": false, "strongest_bragg_peak_of_the_cations": 0.275, "barriers_ev": {"electrons": -1.677, "holes": 2.692}, "r2scan_gap_at_one_k_point_ev": 1.081, "largest_force_left_ev_angstrom": 0.295, "structure_from_learned_potential": {"lattice_angstrom": [[9.228, 5.328, 0.0], [-9.228, 5.328, 0.0], [0.0, 0.0, 45.512]], "sites_fractional": [["Si", 0.0019, 0.5025, 0.6018], ["Si", 0.1695, 0.838, 0.6023], ["Si", 0.0013, 0.0022, 0.6008], ["Si", 0.1703, 0.3355, 0.6021], ["Si", 0.3339, 0.6707, 0.6012], ["Si", 0.3322, 0.1644, 0.6007], ["Si", 0.4959, 0.502, 0.6033], ["Si", 0.6688, 0.8391, 0.6022], ["Si", 0.5027, 0.0016, 0.6024], ["Si", 0.6649, 0.3354, 0.6042], ["Si", 0.8299, 0.6674, 0.6031], ["Si", 0.8386, 0.1706, 0.604], ["C", 0.1659, 0.6697, 0.5879], ["C", 0.336, 0.0002, 0.5875], ["C", 0.1676, 0.1686, 0.5874], ["C", 0.3334, 0.5023, 0.5881], ["C", 0.5024, 0.8362, 0.5878], ["C", 0.4995, 0.3363, 0.5892], ["C", 0.6641, 0.6683, 0.5889], ["C", 0.8345, 0.0041, 0.5883], ["C", 0.6705, 0.1707, 0.5897], ["C", 0.8328, 0.5009, 0.5893], ["C", 0.9999, 0.8334, 0.5887], ["C", 0.0022, 0.3354, 0.5888], ["Si", 0.1663, 0.6673, 0.5468], ["Si", 0.3338, 0.9996, 0.5466], ["Si", 0.1668, 0.1672, 0.5465], ["Si", 0.3336, 0.5002, 0.5469], ["Si", 0.5006, 0.8339, 0.5468], ["Si", 0.5003, 0.3343, 0.5474], ["Si", 0.6657, 0.6667, 0.5473], ["Si", 0.8331, 0.0009, 0.547], ["Si", 0.6676, 0.1676, 0.5477], ["Si", 0.8329, 0.5, 0.5475], ["Si", 0.9999, 0.8328, 0.5472], ["Si", 0.0, 0.3333, 0.5472], ["C", 0.1667, 0.5, 0.5331], ["C", 0.3333, 0.8333, 0.5331], ["C", 0.1667, 1.0, 0.5331], ["C", 0.3333, 0.3333, 0.5331], ["C", 0.5, 0.6667, 0.5331], ["C", 0.5, 0.1667, 0.5331], ["C", 0.6667, 0.5, 0.5331], ["C", 0.8333, 0.8333, 0.5331], ["C", 0.6667, 1.0, 0.5331], ["C", 0.8333, 0.3333, 0.5331], ["C", 0.0, 0.6667, 0.5331], ["C", 0.0, 0.1667, 0.5331], ["Si", 0.1667, 0.5, 0.4915], ["Si", 0.3333, 0.8333, 0.4915], ["Si", 0.1667, 1.0, 0.4915], ["Si", 0.3333, 0.3333, 0.4915], ["Si", 0.5, 0.6667, 0.4915], ["Si", 0.5, 0.1667, 0.4915], ["Si", 0.6667, 0.5, 0.4915], ["Si", 0.8333, 0.8333, 0.4915], ["Si", 0.6667, 1.0, 0.4915], ["Si", 0.8333, 0.3333, 0.4915], ["Si", 0.0, 0.6667, 0.4915], ["Si", 0.0, 0.1667, 0.4915], ["C", 0.1667, 0.6667, 0.4776], ["C", 0.3333, 0.0, 0.4776], ["C", 0.1667, 0.1667, 0.4776], ["C", 0.3333, 0.5, 0.4776], ["C", 0.5, 0.8333, 0.4776], ["C", 0.5, 0.3333, 0.4776], ["C", 0.6667, 0.6667, 0.4776], ["C", 0.8333, 0.0, 0.4776], ["C", 0.6667, 0.1667, 0.4776], ["C", 0.8333, 0.5, 0.4776], ["C", 0.0, 0.8333, 0.4776], ["C", 0.0, 0.3333, 0.4776], ["Si", 0.1667, 0.6667, 0.4362], ["Si", 0.3333, 0.0, 0.4362], ["Si", 0.1667, 0.1667, 0.4362], ["Si", 0.3333, 0.5, 0.4362], ["Si", 0.5, 0.8333, 0.4362], ["Si", 0.5, 0.3333, 0.4362], ["Si", 0.6667, 0.6667, 0.4362], ["Si", 0.8333, 0.0, 0.4362], ["Si", 0.6667, 0.1667, 0.4362], ["Si", 0.8333, 0.5, 0.4362], ["Si", 0.0, 0.8333, 0.4362], ["Si", 0.0, 0.3333, 0.4362], ["C", 1.0, 0.5, 0.4225], ["C", 0.1667, 0.8333, 0.4225], ["C", 0.0, 0.0, 0.4225], ["C", 0.1667, 0.3333, 0.4225], ["C", 0.3333, 0.6667, 0.4225], ["C", 0.3333, 0.1667, 0.4225], ["C", 0.5, 0.5, 0.4225], ["C", 0.6667, 0.8333, 0.4225], ["C", 0.5, 1.0, 0.4225], ["C", 0.6667, 0.3333, 0.4225], ["C", 0.8333, 0.6667, 0.4225], ["C", 0.8333, 0.1667, 0.4225], ["Si", 1.0, 0.5, 0.3808], ["Si", 0.1667, 0.8333, 0.3808], ["Si", 0.0, 0.0, 0.3808], ["Si", 0.1667, 0.3333, 0.3808], ["Si", 0.3333, 0.6667, 0.3808], ["Si", 0.3333, 0.1667, 0.3808], ["Si", 0.5, 0.5, 0.3808], ["Si", 0.6667, 0.8333, 0.3808], ["Si", 0.5, 1.0, 0.3808], ["Si", 0.6667, 0.3333, 0.3808], ["Si", 0.8333, 0.6667, 0.3808], ["Si", 0.8333, 0.1667, 0.3808], ["C", 0.1667, 0.6667, 0.367], ["C", 0.3333, 0.0, 0.367], ["C", 0.1667, 0.1667, 0.367], ["C", 0.3333, 0.5, 0.367], ["C", 0.5, 0.8333, 0.367], ["C", 0.5, 0.3333, 0.367], ["C", 0.6667, 0.6667, 0.367], ["C", 0.8333, 0.0, 0.367], ["C", 0.6667, 0.1667, 0.367], ["C", 0.8333, 0.5, 0.367], ["C", 0.0, 0.8333, 0.367], ["C", 0.0, 0.3333, 0.367], ["H", 0.1667, 0.6667, 0.3435], ["H", 0.3333, 0.0, 0.3435], ["H", 0.1667, 0.1667, 0.3435], ["H", 0.3333, 0.5, 0.3435], ["H", 0.5, 0.8333, 0.3435], ["H", 0.5, 0.3333, 0.3435], ["H", 0.6667, 0.6667, 0.3435], ["H", 0.8333, 0.0, 0.3435], ["H", 0.6667, 0.1667, 0.3435], ["H", 0.8333, 0.5, 0.3435], ["H", 0.0, 0.8333, 0.3435], ["H", 0.0, 0.3333, 0.3435], ["Si", 0.9974, 0.5027, 0.9992], ["Si", 0.1616, 0.8359, 0.0005], ["Si", 0.9999, 0.0067, 0.9995], ["Si", 0.1666, 0.3355, 0.9989], ["Si", 0.3317, 0.6656, 0.9996], ["Si", 0.3339, 0.1689, 0.0007], ["Si", 0.5021, 0.5023, 0.9994], ["Si", 0.6638, 0.8356, 0.9989], ["Si", 0.496, 0.9979, 0.0001], ["Si", 0.6664, 0.3339, 0.0008], ["Si", 0.8314, 0.6703, 0.0008], ["Si", 0.8342, 0.1748, 0.9969], ["C", 0.1651, 0.6689, 0.0131], ["C", 0.3319, 0.0013, 0.0139], ["C", 0.1677, 0.1695, 0.0138], ["C", 0.3335, 0.5006, 0.0134], ["C", 0.4974, 0.8336, 0.0139], ["C", 0.5, 0.3345, 0.014], ["C", 0.6648, 0.67, 0.014], ["C", 0.8317, 0.0051, 0.0122], ["C", 0.6646, 0.1656, 0.0131], ["C", 0.8313, 0.5016, 0.0142], ["C", 0.998, 0.8379, 0.0146], ["C", 1.0, 0.3365, 0.0131], ["Si", 0.1662, 0.6667, 0.0548], ["Si", 0.3332, 0.0002, 0.0554], ["Si", 0.1667, 0.1671, 0.0551], ["Si", 0.3333, 0.5, 0.0548], ["Si", 0.4997, 0.8333, 0.0551], ["Si", 0.5, 0.3337, 0.0553], ["Si", 0.6661, 0.6674, 0.0551], ["Si", 0.833, 0.0012, 0.0543], ["Si", 0.6667, 0.1661, 0.0548], ["Si", 0.8331, 0.5002, 0.0553], ["Si", 0.9996, 0.8343, 0.0554], ["Si", 0.9999, 0.3336, 0.0545], ["C", 0.1667, 0.5, 0.069], ["C", 0.3333, 0.8333, 0.069], ["C", 0.1667, 1.0, 0.069], ["C", 0.3333, 0.3333, 0.069], ["C", 0.5, 0.6667, 0.069], ["C", 0.5, 0.1667, 0.069], ["C", 0.6667, 0.5, 0.069], ["C", 0.8333, 0.8333, 0.069], ["C", 0.6667, 1.0, 0.069], ["C", 0.8333, 0.3333, 0.069], ["C", 0.0, 0.6667, 0.069], ["C", 0.0, 0.1667, 0.069], ["Si", 0.1667, 0.5, 0.1106], ["Si", 0.3333, 0.8333, 0.1106], ["Si", 0.1667, 1.0, 0.1106], ["Si", 0.3333, 0.3333, 0.1106], ["Si", 0.5, 0.6667, 0.1106], ["Si", 0.5, 0.1667, 0.1106], ["Si", 0.6667, 0.5, 0.1106], ["Si", 0.8333, 0.8333, 0.1106], ["Si", 0.6667, 1.0, 0.1106], ["Si", 0.8333, 0.3333, 0.1106], ["Si", 0.0, 0.6667, 0.1106], ["Si", 0.0, 0.1667, 0.1106], ["C", 0.1667, 0.6667, 0.1245], ["C", 0.3333, 0.0, 0.1245], ["C", 0.1667, 0.1667, 0.1245], ["C", 0.3333, 0.5, 0.1245], ["C", 0.5, 0.8333, 0.1245], ["C", 0.5, 0.3333, 0.1245], ["C", 0.6667, 0.6667, 0.1245], ["C", 0.8333, 0.0, 0.1245], ["C", 0.6667, 0.1667, 0.1245], ["C", 0.8333, 0.5, 0.1245], ["C", 0.0, 0.8333, 0.1245], ["C", 0.0, 0.3333, 0.1245], ["Si", 0.1667, 0.6667, 0.166], ["Si", 0.3333, 0.0, 0.166], ["Si", 0.1667, 0.1667, 0.166], ["Si", 0.3333, 0.5, 0.166], ["Si", 0.5, 0.8333, 0.166], ["Si", 0.5, 0.3333, 0.166], ["Si", 0.6667, 0.6667, 0.166], ["Si", 0.8333, 0.0, 0.166], ["Si", 0.6667, 0.1667, 0.166], ["Si", 0.8333, 0.5, 0.166], ["Si", 0.0, 0.8333, 0.166], ["Si", 0.0, 0.3333, 0.166], ["C", 1.0, 0.5, 0.1797], ["C", 0.1667, 0.8333, 0.1797], ["C", 0.0, 0.0, 0.1797], ["C", 0.1667, 0.3333, 0.1797], ["C", 0.3333, 0.6667, 0.1797], ["C", 0.3333, 0.1667, 0.1797], ["C", 0.5, 0.5, 0.1797], ["C", 0.6667, 0.8333, 0.1797], ["C", 0.5, 1.0, 0.1797], ["C", 0.6667, 0.3333, 0.1797], ["C", 0.8333, 0.6667, 0.1797], ["C", 0.8333, 0.1667, 0.1797], ["Si", 1.0, 0.5, 0.2213], ["Si", 0.1667, 0.8333, 0.2213], ["Si", 0.0, 0.0, 0.2213], ["Si", 0.1667, 0.3333, 0.2213], ["Si", 0.3333, 0.6667, 0.2213], ["Si", 0.3333, 0.1667, 0.2213], ["Si", 0.5, 0.5, 0.2213], ["Si", 0.6667, 0.8333, 0.2213], ["Si", 0.5, 1.0, 0.2213], ["Si", 0.6667, 0.3333, 0.2213], ["Si", 0.8333, 0.6667, 0.2213], ["Si", 0.8333, 0.1667, 0.2213], ["C", 0.1667, 0.6667, 0.2351], ["C", 0.3333, 0.0, 0.2351], ["C", 0.1667, 0.1667, 0.2351], ["C", 0.3333, 0.5, 0.2351], ["C", 0.5, 0.8333, 0.2351], ["C", 0.5, 0.3333, 0.2351], ["C", 0.6667, 0.6667, 0.2351], ["C", 0.8333, 0.0, 0.2351], ["C", 0.6667, 0.1667, 0.2351], ["C", 0.8333, 0.5, 0.2351], ["C", 0.0, 0.8333, 0.2351], ["C", 0.0, 0.3333, 0.2351], ["H", 0.1667, 0.6667, 0.2587], ["H", 0.3333, 0.0, 0.2587], ["H", 0.1667, 0.1667, 0.2587], ["H", 0.3333, 0.5, 0.2587], ["H", 0.5, 0.8333, 0.2587], ["H", 0.5, 0.3333, 0.2587], ["H", 0.6667, 0.6667, 0.2587], ["H", 0.8333, 0.0, 0.2587], ["H", 0.6667, 0.1667, 0.2587], ["H", 0.8333, 0.5, 0.2587], ["H", 0.0, 0.8333, 0.2587], ["H", 0.0, 0.3333, 0.2587], ["O", 0.9549, 0.1998, 0.8324], ["Sn", 0.4829, 0.8124, 0.9392], ["O", 0.8555, 0.1744, 0.6406], ["O", 0.0131, 0.4628, 0.9028], ["Sn", 0.2178, 0.9272, 0.8242], ["O", 0.0739, 0.2309, 0.6891], ["O", 0.6664, 0.3282, 0.9644], ["O", 0.1836, 0.5038, 0.6821], ["O", 0.3429, 0.8582, 0.6845], ["O", 0.7839, 0.2066, 0.8993], ["O", 0.834, 0.1969, 0.9614], ["Sn", 0.7416, 0.94, 0.7391], ["O", 0.1044, 0.2118, 0.7797], ["O", 0.6464, 0.5932, 0.8552], ["O", 0.002, 0.0054, 0.6361], ["Sn", 0.5971, 0.1587, 0.88], ["O", 0.8105, 0.6622, 0.6383], ["O", 0.294, 0.4059, 0.8308], ["O", 0.4862, 0.5091, 0.6403], ["Sn", 0.5282, 0.8298, 0.8609], ["O", 0.7815, 0.0292, 0.6963], ["O", 0.8102, 0.3197, 0.7987], ["O", 0.1576, 0.4925, 0.7889], ["Hf", 0.9558, 0.8387, 0.9372], ["O", 0.5213, 0.1183, 0.6883], ["O", 0.5237, 0.7406, 0.6834], ["Hf", 0.9545, 0.0232, 0.6757], ["Hf", 0.8422, 0.476, 0.8309], ["O", 0.1531, 0.0101, 0.9188], ["O", 0.8108, 0.067, 0.7774], ["Sn", 0.6594, 0.6769, 0.6626], ["O", 0.6991, 0.3364, 0.8572], ["Hf", 0.2921, 0.2867, 0.7984], ["Sn", 0.5923, 0.598, 0.8141], ["O", 0.5967, 0.7144, 0.7438], ["Hf", 0.1675, 0.2062, 0.9298], ["O", 0.1525, 0.8518, 0.9649], ["O", 0.3792, 0.4845, 0.7168], ["O", 0.2432, 0.767, 0.8057], ["Sn", 0.9218, 0.7854, 0.7767], ["O", 0.3337, 0.6609, 0.9639], ["Sn", 0.2905, 0.3781, 0.6766], ["O", 0.9895, 0.5086, 0.9638], ["Sn", 0.1282, 0.6482, 0.7685], ["O", 0.3849, 0.2588, 0.6859], ["O", 0.7514, 0.7829, 0.7961], ["Sn", 0.5671, 0.5131, 0.7355], ["O", 0.4771, 0.6994, 0.823], ["O", 0.514, 0.4974, 0.9641], ["O", 0.6414, 0.5271, 0.6928], ["Hf", 0.8693, 0.9968, 0.8164], ["O", 0.0144, 0.5062, 0.6382], ["O", 0.7325, 0.9182, 0.8468], ["O", 0.2392, 0.6688, 0.7341], ["Sn", 0.971, 0.2979, 0.8734], ["Hf", 0.5696, 0.9566, 0.6771], ["Hf", 0.1316, 0.6903, 0.8869], ["O", 0.9544, 0.43, 0.7506], ["O", 0.0899, 0.8068, 0.7513], ["Sn", 0.5239, 0.3533, 0.9377], ["O", 0.5087, 0.001, 0.6379], ["O", 0.0065, 0.0193, 0.9636], ["O", 0.4747, 0.9795, 0.9632], ["Sn", 0.8534, 0.3644, 0.9354], ["O", 0.936, 0.6426, 0.8587], ["O", 0.0601, 0.2115, 0.8961], ["Sn", 0.9712, 0.2929, 0.7823], ["O", 0.3209, 0.1446, 0.6356], ["O", 0.3615, 0.3316, 0.9141], ["O", 0.3332, 0.6786, 0.6363], ["Sn", 0.1872, 0.682, 0.6634], ["O", 0.4847, 0.1537, 0.9147], ["O", 0.6039, 0.3432, 0.7372], ["O", 0.6559, 0.3377, 0.6398], ["O", 0.1994, 0.8761, 0.8647], ["Hf", 0.3143, 0.0406, 0.6713], ["O", 0.1668, 0.3258, 0.9636], ["O", 0.5045, 0.0012, 0.8517], ["O", 0.652, 0.8382, 0.9633], ["Hf", 0.7845, 0.6215, 0.8878], ["O", 0.1817, 0.8452, 0.6386], ["Hf", 0.2538, 0.5698, 0.8284], ["O", 0.3261, 0.13, 0.8112], ["O", 0.8309, 0.8117, 0.6887], ["O", 0.0266, 0.9246, 0.8113], ["O", 0.9533, 0.6192, 0.7933], ["O", 0.1159, 0.9771, 0.6914], ["Sn", 0.9801, 0.3435, 0.669], ["O", 0.3105, 0.6769, 0.8675], ["O", 0.9883, 0.6993, 0.9132], ["O", 0.345, 0.1705, 0.9637], ["Sn", 0.7733, 0.4284, 0.7648], ["O", 0.6777, 0.8505, 0.6386], ["O", 0.8046, 0.7904, 0.9077], ["Sn", 0.3122, 0.9882, 0.9369], ["O", 0.5501, 0.9209, 0.7271], ["O", 0.3046, 0.8174, 0.9165], ["Hf", 0.9785, 0.7821, 0.7115], ["O", 0.8206, 0.3415, 0.6903], ["O", 0.837, 0.6846, 0.9657], ["Hf", 0.6358, 0.3327, 0.6831], ["O", 0.7127, 0.4418, 0.9141], ["O", 0.9149, 0.9135, 0.7432], ["O", 0.6889, 0.4796, 0.8025], ["O", 0.0292, 0.6648, 0.6893], ["O", 0.5857, 0.8731, 0.9022], ["O", 0.8013, 0.6201, 0.7454], ["Sn", 0.421, 0.6981, 0.7221], ["O", 0.4606, 0.4643, 0.7786], ["O", 0.1714, 0.3354, 0.6379], ["O", 0.0411, 0.4755, 0.8451]]}, "structure_after_r2scan": {"lattice_angstrom": [[9.228, 5.328, 0.0], [-9.228, 5.328, 0.0], [0.0, 0.0, 45.512]], "sites_fractional": [["Si", 0.002, 0.4996, 0.6017], ["Si", 0.1701, 0.8347, 0.6025], ["Si", 0.0004, 0.9999, 0.6011], ["Si", 0.169, 0.3331, 0.6012], ["Si", 0.3354, 0.6674, 0.6008], ["Si", 0.3307, 0.1617, 0.6007], ["Si", 0.4958, 0.4983, 0.603], ["Si", 0.6686, 0.8369, 0.602], ["Si", 0.4997, 0.9981, 0.6024], ["Si", 0.6653, 0.3322, 0.6041], ["Si", 0.8315, 0.665, 0.6023], ["Si", 0.8362, 0.1674, 0.6035], ["C", 0.1667, 0.6671, 0.5882], ["C", 0.3347, 0.9981, 0.5877], ["C", 0.1666, 0.1662, 0.5876], ["C", 0.3337, 0.4993, 0.5879], ["C", 0.5023, 0.8345, 0.588], ["C", 0.4992, 0.333, 0.5894], ["C", 0.6644, 0.6661, 0.5891], ["C", 0.8343, 0.0016, 0.5883], ["C", 0.6679, 0.1667, 0.5899], ["C", 0.8333, 0.4983, 0.5893], ["C", 0.001, 0.8321, 0.589], ["C", 0.0009, 0.3326, 0.5887], ["Si", 0.1663, 0.667, 0.5468], ["Si", 0.3335, 0.9992, 0.5466], ["Si", 0.1665, 0.1666, 0.5465], ["Si", 0.3337, 0.4997, 0.5466], ["Si", 0.5007, 0.8338, 0.5467], ["Si", 0.5001, 0.3335, 0.5473], ["Si", 0.6656, 0.6663, 0.5472], ["Si", 0.8332, 0.0005, 0.5469], ["Si", 0.667, 0.1667, 0.5476], ["Si", 0.8331, 0.4994, 0.5473], ["Si", 0.0004, 0.8328, 0.5471], ["Si", 0.9998, 0.3328, 0.5469], ["C", 0.1667, 0.5, 0.5331], ["C", 0.3333, 0.8333, 0.5331], ["C", 0.1667, 1.0, 0.5331], ["C", 0.3333, 0.3333, 0.5331], ["C", 0.5, 0.6667, 0.5331], ["C", 0.5, 0.1667, 0.5331], ["C", 0.6667, 0.5, 0.5331], ["C", 0.8333, 0.8333, 0.5331], ["C", 0.6667, 1.0, 0.5331], ["C", 0.8333, 0.3333, 0.5331], ["C", 0.0, 0.6667, 0.5331], ["C", 0.0, 0.1667, 0.5331], ["Si", 0.1667, 0.5, 0.4915], ["Si", 0.3333, 0.8333, 0.4915], ["Si", 0.1667, 1.0, 0.4915], ["Si", 0.3333, 0.3333, 0.4915], ["Si", 0.5, 0.6667, 0.4915], ["Si", 0.5, 0.1667, 0.4915], ["Si", 0.6667, 0.5, 0.4915], ["Si", 0.8333, 0.8333, 0.4915], ["Si", 0.6667, 1.0, 0.4915], ["Si", 0.8333, 0.3333, 0.4915], ["Si", 0.0, 0.6667, 0.4915], ["Si", 0.0, 0.1667, 0.4915], ["C", 0.1667, 0.6667, 0.4776], ["C", 0.3333, 0.0, 0.4776], ["C", 0.1667, 0.1667, 0.4776], ["C", 0.3333, 0.5, 0.4776], ["C", 0.5, 0.8333, 0.4776], ["C", 0.5, 0.3333, 0.4776], ["C", 0.6667, 0.6667, 0.4776], ["C", 0.8333, 0.0, 0.4776], ["C", 0.6667, 0.1667, 0.4776], ["C", 0.8333, 0.5, 0.4776], ["C", 0.0, 0.8333, 0.4776], ["C", 0.0, 0.3333, 0.4776], ["Si", 0.1667, 0.6667, 0.4362], ["Si", 0.3333, 0.0, 0.4362], ["Si", 0.1667, 0.1667, 0.4362], ["Si", 0.3333, 0.5, 0.4362], ["Si", 0.5, 0.8333, 0.4362], ["Si", 0.5, 0.3333, 0.4362], ["Si", 0.6667, 0.6667, 0.4362], ["Si", 0.8333, 0.0, 0.4362], ["Si", 0.6667, 0.1667, 0.4362], ["Si", 0.8333, 0.5, 0.4362], ["Si", 0.0, 0.8333, 0.4362], ["Si", 0.0, 0.3333, 0.4362], ["C", 1.0, 0.5, 0.4225], ["C", 0.1667, 0.8333, 0.4225], ["C", 0.0, 0.0, 0.4225], ["C", 0.1667, 0.3333, 0.4225], ["C", 0.3333, 0.6667, 0.4225], ["C", 0.3333, 0.1667, 0.4225], ["C", 0.5, 0.5, 0.4225], ["C", 0.6667, 0.8333, 0.4225], ["C", 0.5, 1.0, 0.4225], ["C", 0.6667, 0.3333, 0.4225], ["C", 0.8333, 0.6667, 0.4225], ["C", 0.8333, 0.1667, 0.4225], ["Si", 1.0, 0.5, 0.3808], ["Si", 0.1667, 0.8333, 0.3808], ["Si", 0.0, 0.0, 0.3808], ["Si", 0.1667, 0.3333, 0.3808], ["Si", 0.3333, 0.6667, 0.3808], ["Si", 0.3333, 0.1667, 0.3808], ["Si", 0.5, 0.5, 0.3808], ["Si", 0.6667, 0.8333, 0.3808], ["Si", 0.5, 1.0, 0.3808], ["Si", 0.6667, 0.3333, 0.3808], ["Si", 0.8333, 0.6667, 0.3808], ["Si", 0.8333, 0.1667, 0.3808], ["C", 0.1667, 0.6667, 0.367], ["C", 0.3333, 0.0, 0.367], ["C", 0.1667, 0.1667, 0.367], ["C", 0.3333, 0.5, 0.367], ["C", 0.5, 0.8333, 0.367], ["C", 0.5, 0.3333, 0.367], ["C", 0.6667, 0.6667, 0.367], ["C", 0.8333, 0.0, 0.367], ["C", 0.6667, 0.1667, 0.367], ["C", 0.8333, 0.5, 0.367], ["C", 0.0, 0.8333, 0.367], ["C", 0.0, 0.3333, 0.367], ["H", 0.1667, 0.6667, 0.3435], ["H", 0.3333, 0.0, 0.3435], ["H", 0.1667, 0.1667, 0.3435], ["H", 0.3333, 0.5, 0.3435], ["H", 0.5, 0.8333, 0.3435], ["H", 0.5, 0.3333, 0.3435], ["H", 0.6667, 0.6667, 0.3435], ["H", 0.8333, 0.0, 0.3435], ["H", 0.6667, 0.1667, 0.3435], ["H", 0.8333, 0.5, 0.3435], ["H", 0.0, 0.8333, 0.3435], ["H", 0.0, 0.3333, 0.3435], ["Si", 0.9978, 0.501, 0.0002], ["Si", 0.1605, 0.8334, 0.0006], ["Si", 0.9987, 0.0037, 0.9996], ["Si", 0.1654, 0.3331, 0.9989], ["Si", 0.3319, 0.6637, 0.9997], ["Si", 0.3329, 0.1667, 0.0006], ["Si", 0.5014, 0.5001, 0.9992], ["Si", 0.6635, 0.8341, 0.9989], ["Si", 0.4954, 0.9971, 0.0006], ["Si", 0.6656, 0.3319, 0.0012], ["Si", 0.8311, 0.6679, 0.0008], ["Si", 0.8339, 0.1712, 0.9991], ["C", 0.1659, 0.6679, 0.013], ["C", 0.3308, 0.9994, 0.0137], ["C", 0.1667, 0.1672, 0.0135], ["C", 0.333, 0.4984, 0.0131], ["C", 0.4975, 0.8326, 0.0137], ["C", 0.4991, 0.3325, 0.0138], ["C", 0.6644, 0.6682, 0.0135], ["C", 0.8313, 0.0018, 0.0126], ["C", 0.6636, 0.1642, 0.0135], ["C", 0.8306, 0.4998, 0.0142], ["C", 0.9971, 0.8355, 0.0144], ["C", 0.0005, 0.3352, 0.0137], ["Si", 0.1665, 0.6666, 0.055], ["Si", 0.3328, 0.9998, 0.0554], ["Si", 0.1666, 0.1667, 0.0551], ["Si", 0.3332, 0.4995, 0.0548], ["Si", 0.4997, 0.8331, 0.0552], ["Si", 0.4998, 0.3333, 0.0554], ["Si", 0.666, 0.6671, 0.055], ["Si", 0.8329, 0.0002, 0.0547], ["Si", 0.6662, 0.1658, 0.0552], ["Si", 0.8327, 0.4998, 0.0554], ["Si", 0.9994, 0.834, 0.0555], ["Si", 0.0004, 0.3336, 0.055], ["C", 0.1667, 0.5, 0.069], ["C", 0.3333, 0.8333, 0.069], ["C", 0.1667, 1.0, 0.069], ["C", 0.3333, 0.3333, 0.069], ["C", 0.5, 0.6667, 0.069], ["C", 0.5, 0.1667, 0.069], ["C", 0.6667, 0.5, 0.069], ["C", 0.8333, 0.8333, 0.069], ["C", 0.6667, 1.0, 0.069], ["C", 0.8333, 0.3333, 0.069], ["C", 0.0, 0.6667, 0.069], ["C", 0.0, 0.1667, 0.069], ["Si", 0.1667, 0.5, 0.1106], ["Si", 0.3333, 0.8333, 0.1106], ["Si", 0.1667, 1.0, 0.1106], ["Si", 0.3333, 0.3333, 0.1106], ["Si", 0.5, 0.6667, 0.1106], ["Si", 0.5, 0.1667, 0.1106], ["Si", 0.6667, 0.5, 0.1106], ["Si", 0.8333, 0.8333, 0.1106], ["Si", 0.6667, 1.0, 0.1106], ["Si", 0.8333, 0.3333, 0.1106], ["Si", 0.0, 0.6667, 0.1106], ["Si", 0.0, 0.1667, 0.1106], ["C", 0.1667, 0.6667, 0.1245], ["C", 0.3333, 0.0, 0.1245], ["C", 0.1667, 0.1667, 0.1245], ["C", 0.3333, 0.5, 0.1245], ["C", 0.5, 0.8333, 0.1245], ["C", 0.5, 0.3333, 0.1245], ["C", 0.6667, 0.6667, 0.1245], ["C", 0.8333, 0.0, 0.1245], ["C", 0.6667, 0.1667, 0.1245], ["C", 0.8333, 0.5, 0.1245], ["C", 0.0, 0.8333, 0.1245], ["C", 0.0, 0.3333, 0.1245], ["Si", 0.1667, 0.6667, 0.166], ["Si", 0.3333, 0.0, 0.166], ["Si", 0.1667, 0.1667, 0.166], ["Si", 0.3333, 0.5, 0.166], ["Si", 0.5, 0.8333, 0.166], ["Si", 0.5, 0.3333, 0.166], ["Si", 0.6667, 0.6667, 0.166], ["Si", 0.8333, 0.0, 0.166], ["Si", 0.6667, 0.1667, 0.166], ["Si", 0.8333, 0.5, 0.166], ["Si", 0.0, 0.8333, 0.166], ["Si", 0.0, 0.3333, 0.166], ["C", 1.0, 0.5, 0.1797], ["C", 0.1667, 0.8333, 0.1797], ["C", 0.0, 0.0, 0.1797], ["C", 0.1667, 0.3333, 0.1797], ["C", 0.3333, 0.6667, 0.1797], ["C", 0.3333, 0.1667, 0.1797], ["C", 0.5, 0.5, 0.1797], ["C", 0.6667, 0.8333, 0.1797], ["C", 0.5, 1.0, 0.1797], ["C", 0.6667, 0.3333, 0.1797], ["C", 0.8333, 0.6667, 0.1797], ["C", 0.8333, 0.1667, 0.1797], ["Si", 1.0, 0.5, 0.2213], ["Si", 0.1667, 0.8333, 0.2213], ["Si", 0.0, 0.0, 0.2213], ["Si", 0.1667, 0.3333, 0.2213], ["Si", 0.3333, 0.6667, 0.2213], ["Si", 0.3333, 0.1667, 0.2213], ["Si", 0.5, 0.5, 0.2213], ["Si", 0.6667, 0.8333, 0.2213], ["Si", 0.5, 1.0, 0.2213], ["Si", 0.6667, 0.3333, 0.2213], ["Si", 0.8333, 0.6667, 0.2213], ["Si", 0.8333, 0.1667, 0.2213], ["C", 0.1667, 0.6667, 0.2351], ["C", 0.3333, 0.0, 0.2351], ["C", 0.1667, 0.1667, 0.2351], ["C", 0.3333, 0.5, 0.2351], ["C", 0.5, 0.8333, 0.2351], ["C", 0.5, 0.3333, 0.2351], ["C", 0.6667, 0.6667, 0.2351], ["C", 0.8333, 0.0, 0.2351], ["C", 0.6667, 0.1667, 0.2351], ["C", 0.8333, 0.5, 0.2351], ["C", 0.0, 0.8333, 0.2351], ["C", 0.0, 0.3333, 0.2351], ["H", 0.1667, 0.6667, 0.2587], ["H", 0.3333, 0.0, 0.2587], ["H", 0.1667, 0.1667, 0.2587], ["H", 0.3333, 0.5, 0.2587], ["H", 0.5, 0.8333, 0.2587], ["H", 0.5, 0.3333, 0.2587], ["H", 0.6667, 0.6667, 0.2587], ["H", 0.8333, 0.0, 0.2587], ["H", 0.6667, 0.1667, 0.2587], ["H", 0.8333, 0.5, 0.2587], ["H", 0.0, 0.8333, 0.2587], ["H", 0.0, 0.3333, 0.2587], ["O", 0.9379, 0.1752, 0.8318], ["Sn", 0.4846, 0.8182, 0.9402], ["O", 0.8463, 0.1701, 0.6402], ["O", 0.9986, 0.4499, 0.9062], ["Sn", 0.2196, 0.9037, 0.8245], ["O", 0.0914, 0.2234, 0.6881], ["O", 0.6639, 0.3235, 0.9642], ["O", 0.1911, 0.4973, 0.6826], ["O", 0.3574, 0.8259, 0.6874], ["O", 0.7811, 0.1877, 0.9076], ["O", 0.8352, 0.1885, 0.9636], ["Sn", 0.7469, 0.9191, 0.7382], ["O", 0.1006, 0.1909, 0.7831], ["O", 0.6738, 0.5371, 0.8491], ["O", 0.9998, 0.001, 0.6368], ["Sn", 0.5992, 0.1147, 0.8854], ["O", 0.8185, 0.6595, 0.6378], ["O", 0.3437, 0.4075, 0.8253], ["O", 0.4879, 0.5024, 0.6405], ["Sn", 0.5368, 0.824, 0.8601], ["O", 0.8022, 0.0167, 0.6959], ["O", 0.7883, 0.2928, 0.7987], ["O", 0.1304, 0.4564, 0.7956], ["Hf", 0.9524, 0.8333, 0.9371], ["O", 0.5361, 0.1048, 0.6875], ["O", 0.5457, 0.7363, 0.6832], ["Hf", 0.9793, 0.012, 0.6777], ["Hf", 0.7992, 0.4489, 0.831], ["O", 0.1486, 0.0056, 0.9183], ["O", 0.8072, 0.0351, 0.7786], ["Sn", 0.6707, 0.6703, 0.6621], ["O", 0.7499, 0.2853, 0.8591], ["Hf", 0.2989, 0.2623, 0.7937], ["Sn", 0.5718, 0.5597, 0.8121], ["O", 0.5992, 0.7026, 0.7417], ["Hf", 0.1601, 0.2017, 0.9294], ["O", 0.1486, 0.8474, 0.9646], ["O", 0.3904, 0.4817, 0.712], ["O", 0.2337, 0.7334, 0.8083], ["Sn", 0.9166, 0.7564, 0.7774], ["O", 0.338, 0.6592, 0.9638], ["Sn", 0.305, 0.3706, 0.6738], ["O", 0.9906, 0.5063, 0.9647], ["Sn", 0.1168, 0.6097, 0.7707], ["O", 0.3964, 0.2467, 0.6852], ["O", 0.7468, 0.7494, 0.798], ["Sn", 0.5698, 0.5028, 0.7325], ["O", 0.4898, 0.6872, 0.8241], ["O", 0.5143, 0.4934, 0.9637], ["O", 0.654, 0.5173, 0.6912], ["Hf", 0.8694, 0.9685, 0.8174], ["O", 0.0177, 0.5006, 0.6383], ["O", 0.7414, 0.8916, 0.8498], ["O", 0.2906, 0.6501, 0.7506], ["Sn", 0.9461, 0.2859, 0.8755], ["Hf", 0.5928, 0.9485, 0.675], ["Hf", 0.1318, 0.6618, 0.8873], ["O", 0.9536, 0.406, 0.7527], ["O", 0.0887, 0.7726, 0.7535], ["Sn", 0.5173, 0.3461, 0.9376], ["O", 0.4927, 0.9912, 0.6387], ["O", 0.0031, 0.0127, 0.9632], ["O", 0.4736, 0.9807, 0.9632], ["Sn", 0.849, 0.352, 0.9392], ["O", 0.9384, 0.5992, 0.8591], ["O", 0.0506, 0.2044, 0.8954], ["Sn", 0.9541, 0.2598, 0.7882], ["O", 0.3147, 0.1396, 0.6359], ["O", 0.3554, 0.3258, 0.9138], ["O", 0.3398, 0.6712, 0.636], ["Sn", 0.1925, 0.6706, 0.6624], ["O", 0.4753, 0.1434, 0.9134], ["O", 0.6069, 0.3276, 0.7339], ["O", 0.6589, 0.3312, 0.6399], ["O", 0.1948, 0.8494, 0.8646], ["Hf", 0.3354, 0.0347, 0.6692], ["O", 0.1633, 0.321, 0.9633], ["O", 0.5126, 0.9929, 0.8501], ["O", 0.654, 0.8386, 0.9628], ["Hf", 0.7991, 0.6108, 0.8886], ["O", 0.1878, 0.8389, 0.6394], ["Hf", 0.264, 0.5563, 0.8296], ["O", 0.3221, 0.0999, 0.808], ["O", 0.8467, 0.7977, 0.6892], ["O", 0.0235, 0.8956, 0.8123], ["O", 0.9335, 0.5851, 0.7952], ["O", 0.1354, 0.961, 0.6927], ["Sn", 0.9927, 0.3327, 0.6673], ["O", 0.3315, 0.6713, 0.8688], ["O", 0.9936, 0.6991, 0.9115], ["O", 0.3437, 0.1663, 0.9632], ["Sn", 0.7656, 0.4009, 0.7635], ["O", 0.6767, 0.8469, 0.6386], ["O", 0.7965, 0.7728, 0.9068], ["Sn", 0.3056, 0.9811, 0.9367], ["O", 0.5671, 0.9177, 0.7246], ["O", 0.302, 0.8077, 0.9174], ["Hf", 0.9918, 0.7681, 0.7125], ["O", 0.8356, 0.3314, 0.6902], ["O", 0.8376, 0.6805, 0.9654], ["Hf", 0.6499, 0.3214, 0.6833], ["O", 0.7033, 0.4332, 0.9131], ["O", 0.9218, 0.894, 0.7447], ["O", 0.6512, 0.429, 0.7988], ["O", 0.046, 0.6506, 0.692], ["O", 0.5812, 0.906, 0.9016], ["O", 0.8004, 0.5979, 0.7454], ["Sn", 0.4184, 0.6957, 0.7184], ["O", 0.451, 0.4401, 0.7716], ["O", 0.1695, 0.3337, 0.6375], ["O", 0.0874, 0.4685, 0.8542]]}, "definitions": "The barrier for holes is the channel's valence edge less the insulator's, and that for electrons is the insulator's conduction edge less the channel's. By our own rule, the glass's valence edge passes over one filled level for every 20 anions, which in oxides usually puts it 0.2 to 0.7 eV under the highest, and with nitrogen can put it further. Its conduction edge passes over up to as many empty levels that are spread over fewer than ten atoms.", "run_times": ["r²SCAN and HSE06 on the channel's crystal (8 atoms): 8 s on 16 vCPUs (Intel Xeon).", "melt, quench and vibrations of the glass with PET-MAD, 6 runs (105 atoms): 1,326 to 1,436 s each on 4 vCPUs (Intel Xeon).", "r²SCAN relaxation of the glass in the DFT code, 6 runs (105 atoms): 171 to 917 s each on 16 vCPUs (AMD EPYC, Intel Xeon).", "levels of the glass in the DFT code, once with HSE06 and twice with dielectric-dependent PBE0, 6 runs (105 atoms): 366 to 795 s each on 16 vCPUs (AMD EPYC, Intel Xeon).", "melt and quench of the insulator on the channel with PET-MAD, 10 runs (279 atoms): 666 to 2,263 s each on 16 vCPUs (AMD EPYC, Intel Xeon).", "r²SCAN relaxation of the stack in the DFT code, 10 runs (375 atoms): 201 to 665 s each on 16 vCPUs (AMD EPYC, Intel Xeon)."]}